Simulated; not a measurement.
{"formula": "Mn3Pd5", "space_group": "Cmmm", "property": "magnetocrystalline anisotropy and orbital moments", "method": {"name": "r²SCAN with spin–orbit coupling, in the projected form, by second variation, summed by tetrahedra", "program": "dft", "known_error": "On 20 ferromagnetic metals in our tests, given their measured structures and orders, it had the measured easy direction for 16 and the anisotropy constant within a factor of two for 10, but another order can reverse its sign. r²SCAN has no unique form for spins that can tilt. On 60 random magnets with small cells, in the DFT code but with smearing, older PAW data and coarser k-meshes, the spin–orbit part in its multicollinear form, which we trust less, differed from the projected form's by a median of 21%, and had the other sign for 6. In the projected form, second variation came within 10% of self-consistent runs for 56 of the 58 of those that had both."}, "notes": ["The anisotropy field is 2K/M, the magnetic hardness is √(K/μ₀M²), and the bound on the energy product is for a coercivity as large as that field.", "The anisotropy is for 0 K, and includes the dipolar energy. We haven't tested the orbital moments against measurements.", "The remaining notes are on the crystal's structure and ground state.", "r²SCAN can give a metal moments that are too large, or that the real one lacks, and can choose the wrong order.", "r²SCAN's large moments on Mn made several metals' volumes over 5% too large in our tests."], "structure": {"cell": {"a": 7.435, "b": 7.968, "c": 4.006}, "sites": [["Mn", "2a", 0, 0, 0], ["Mn", "4j", 0, 0.2668, 0.5], ["Pd", "2b", 0.5, 0, 0], ["Pd", "4e", 0.25, 0.25, 0], ["Pd", "4h", 0.2322, 0, 0.5]], "relaxed_in": "r²SCAN", "starting_structure": "a calculated one from the Materials Project"}, "values": {"anisotropy_constant_MJ_per_m3": 0.39, "anisotropy_energy_meV_per_magnetic_atom": 0.096, "easy_axis": "c", "hard_axis": "a", "direction_is_clear_of_the_k_point_error": true, "anisotropy_field_T": 2.4, "magnetic_hardness_parameter": 1.71, "bound_on_the_energy_product_kJ_per_m3": 33, "spin_magnetisation_T": 0.41, "orbital_moments_μB": {"spins along c": {"Mn1": 0.014, "Mn2": 0.011, "Pd1": -0.006}, "spins along b": {"Mn1": 0.014, "Mn2": 0.011, "Pd1": 0.003}}}, "ground_state": {"method": "r²SCAN", "program": "dft", "energy_above_hull_meV_per_atom": 2, "magnetic_order": "ferrimagnetic"}, "notes_on_the_results": {"notes": ["In the calculated order, spins are opposed in all of the Mn1–Mn2 pairs at 2.92 Å and in none of the Mn2–Mn2 pairs at 3.72 Å. An element's sites are numbered as they come in the structure. The real crystal's pattern can be another.", "Spin–orbit coupling is added to the collinear state by second variation. In r²SCAN the spin moments within atomic spheres are Mn1 −4.16, Mn2 4.16, Pd1 0.06 μB.", "The easiest direction is c. Spins along b cost 0.096 meV per magnetic atom more, and along a, the hardest, 0.244. The barrier between the first two is K = 0.388 MJ/m³, to within about 0.027 from the k-points and how they are summed.", "In meV per magnetic atom, the energy along b less that along c is made of +0.072 from spin–orbit coupling in second variation with smearing, +0.010 from removing the smearing and +0.014 from the dipolar fields between the atoms (without a sample's shape). Half the change in each element's spin–orbit energy is Mn −0.016, Pd +0.091. That splits what two elements cause together equally between them, and would add up to the first part if second order were exact.", "Orbital moments are means over a site's atoms, projected on orthogonalised (Löwdin) atomic orbitals, in second variation, and positive where parallel to the atom's spin.", "The dipolar part is summed over the spin density of the run without spin–orbit coupling. It leaves out each atom's field on itself, taking an atom to be all the points that lie nearest to it. With touching spheres as the atoms, it would be +0.013 meV per magnetic atom, in place of +0.014.", "In its projected form, r²SCAN sees the spin density only along the direction that is being tested, so a tilt of the spins away from that direction has no exchange field.", "The finest k-mesh has 3,528 points. The directions' energies are summed on it by tetrahedra, which have no smearing but converge more slowly with the k-mesh. The density, the spin and orbital moments and the elements' shares have a Gaussian smearing of 0.1 eV. The PAW data and the cutoff, of 528 eV, are the defaults of the DFT code."]}, "run_times": {"this_property": ["r²SCAN single point (8 atoms, 441 k-points, spin-polarised): 29 s on 4 vCPUs (Intel Xeon).", "NumPy and SciPy, dipolar sum over the spin density: 4 s on 4 vCPUs (Intel Xeon).", "r²SCAN single point with force-theorem magnetic anisotropy, continued from the converged state (8 atoms, 441 k-points, 3,528-point k-mesh for the non-self-consistent bands, spin-polarised): 5.2 min on 4 vCPUs (Intel Xeon).", "Together these used 23 vCPU-minutes."]}}